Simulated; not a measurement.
{"formula": "Zn2AsI", "space_group": "I-42d", "property": "relaxed structure and formation energy", "method": {"name": "r²SCAN+rVV10", "program": "dft", "known_error": "On compounds with a large volume per atom in our tests, it missed measured formation enthalpies by 0.06 eV per atom and volumes by 1.7% on average. Its competing phases and elements may have used any of our builds. Put on one zero, their energies agreed within 0.13 meV per atom in nine of ten, but about one magnetic run in fifty ended in another state."}, "notes": ["A learned potential took the relaxation's first steps, and DFT finished it. No distortion of lower symmetry was looked for, except any that an order of spins or orbitals brings, so the crystal may be unstable against one.", "The values with spin–orbit coupling rest on a further run, with no atom moved. All the others leave it out.", "The hull is built from a list of measured and predicted phases of these elements, in the same method. Most of those were relaxed by a learned potential and then loosely by DFT, which in a few left the potential's cell as it was.", "The formation energy is relative to hcp Zn, grey As and solid I₂.", "Our list of phases has no other structure of this formula, so none was compared.", "The gap in r²SCAN+rVV10 is typically 20 to 30% too narrow, by our tests.", "With spin–orbit coupling a gap in r²SCAN+rVV10 is usually too narrow, so it needn't be nearer the real one than the gap without."], "structure": {"cell": {"a": 5.992, "c": 11.924}, "sites": [["Zn", "8d", 0.1769, 0.25, 0.125], ["As", "4a", 0, 0, 0], ["I", "4b", 0, 0, 0.5]], "relaxed_in": "r²SCAN+rVV10", "before_relaxation": {"source": "a calculated one from the Open Quantum Materials Database", "space_group": "I-42d", "cell": {"a": 6.105, "c": 12.129}, "sites": [["Zn", "8d", 0.1754, 0.25, 0.125], ["As", "4a", 0, 0, 0], ["I", "4b", 0, 0, 0.5]]}}, "values": {"formation_energy_eV_per_atom": -0.381, "energy_above_hull_meV_per_atom": 3, "cohesive_energy_eV_per_atom": 2.35, "band_gap_eV": 1.83, "gap_is_direct": true, "least_direct_gap_eV": 1.83, "density_g_per_cm3": 5.16, "volume_Å3_per_atom": 26.76, "magnetic_order": "none", "formation_energy_with_spin_orbit_eV_per_atom": -0.374, "band_gap_with_spin_orbit_eV": 1.65, "least_direct_gap_with_spin_orbit_eV": 1.65, "dimensions_of_bonding": 3, "is_polar": false, "nearest_neighbours_Å": {"Zn–As": 2.36, "Zn–I": 2.87}, "neighbours": {"Zn": "2 As at 2.36 Å (127° apart) and 2 I at 2.87 Å [ZnAs₂I₂ tetrahedron, angles 95 to 127°]", "As": "4 Zn at 2.36 Å", "I": "4 Zn at 2.87 Å"}, "shortest_distances_of_other_pairs_Å": {"Zn–Zn": 3.67}, "lowest_mixture_of_other_formulas": [{"formula": "Zn3AsI3", "space_group": "Pm", "share_of_atoms": 0.583, "formation_energy_eV_per_atom": -0.516, "structure_is_by_analogy": true}, {"formula": "Zn3As2", "space_group": "I4_1/acd", "share_of_atoms": 0.417, "formation_energy_eV_per_atom": -0.199, "structure_is_from": "the Materials Project"}], "energy_above_that_mixture_meV_per_atom": 3}, "notes_on_the_results": {"notes": ["Through its 2 As and 2 I, Zn shares corners with 12 Zn (Zn–As/I–Zn 102 to 117°).", "The relaxed crystal is itself among the listed phases, one from OQMD.", "No moments survive from a start with parallel spins.", "The band gap is direct, at Γ."]}, "run_times": {"relaxation_and_ground_state": ["The learned potential PET-MAD, first guess at the structure, which DFT may not use (8 atoms): 23 s on 4 vCPUs (Intel Xeon).", "r²SCAN+rVV10 single point, 3 runs (8 atoms): from 6 s (32 k-points) to 24 s (200 k-points) on 4 vCPUs (Intel Xeon), summing to 39 s.", "r²SCAN+rVV10 relaxation (8 atoms, 75 k-points, 5 steps): 10 s on 16 vCPUs (AMD EPYC).", "r²SCAN+rVV10 single point with band energies, 2 runs (8 atoms, 75 k-points): 7 s (bands at 20 k-points) and 13 s (bands at 49 k-points) on 4 vCPUs (Intel Xeon 6975P-C).", "r²SCAN+rVV10+SOC single point with band energies (8 atoms, 32 k-points, bands at 8 k-points): 3 s on one H100 GPU.", "r²SCAN+rVV10+SOC single point with band energies (8 atoms, 32 k-points, with a search for the band edges over many further k-points): 28 s on 4 vCPUs (Intel Xeon 6975P-C).", "Together these used 10 vCPU-minutes and 3 s of an H100."]}}